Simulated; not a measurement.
{"material": "amorphous Zr₀.₆La₀.₄O₁.₈ on GaN", "family": "amorphous insulators on GaN and silicon carbide", "design": {"channel": "GaN", "host": "Zr", "guest": "La", "share": 0.4, "nitrogen": 0}, "what": "one periodic stack of amorphous Zr₀.₆La₀.₄O₁.₈ and GaN(0001), with two interfaces", "formula": "Ga120La14Zr21H18N120O72", "method": "Quenched from the melt with the learned potential PET-MAD, and partly relaxed in r²SCAN with the channel's inner planes held. The barriers use this stack's line-up, HSE06 edges for the channel, and dielectric-dependent PBE0 edges for the vibrating glass. The channel is two mirrored halves, whose backs are capped with hydrogen and face each other across a gap.", "check_against_measurements": {"summary": "Barriers for holes were compared with 18 photoemission values from three groups, mostly of simple oxides on GaN. A change of insulator within one group's values was 0.63 eV off, against 1.03 eV for predicting no change, but among the metal oxides alone it was hardly better than predicting no change. Barriers for electrons failed the same check (1.6 eV off, no better than no change), and oxynitrides, the interface's own dipole and the other properties are unchecked.", "properties": {"barrier for holes": {"bar": "missed, with an error in a change of 0.63 eV, where 0.5 was allowed and predicting no change gives 1.03", "least_change_taken_as_resolved": "0.65 eV"}}, "failed": {"barrier for electrons": "an error in a change of 1.63 eV, against a bar of 0.50 and 1.60 for predicting no change"}}, "known_limit": "Against 12 measured cases on GaN and SiC, ten of this method's conduction edges were within about 0.8 eV, as often high as low. MgO's was about 3 eV too low, and that of an oxide of Al and Ti 1.5 eV too high. So a change in the barrier for electrons between insulators was no better than predicting none.", "caveats": ["By our own rule, a cell is partly crystallised if its cations' strongest Bragg peak is over half a perfect crystal's. Glassy ones have 0.15 to 0.4 of it, and some lie between.", "The hybrid's gaps of these glasses can miss those of real films by about 2 eV either way. Silica's is 9.9 eV against a measured 8.9 (Afanas'ev and Stesmans, 2000), and MgO's barriers on GaN are 2.3 eV for holes and 0.1 for electrons, against a measured 1.2 and 2.8 (Supardan and colleagues, 2019)."], "against_photoemission": "This very pair wasn't compared. In the check's ZrO₂ on GaN, the insulator's conduction edge over the channel's valence edge is 0.32 eV below one group's measured value, and the barrier for holes is 0.75 eV above one group's measured value. This design may miss by another amount.", "quench_ps": 13.8, "partly_crystallised": false, "strongest_bragg_peak_of_the_cations": 0.248, "barriers_ev": {"electrons": 1.259, "holes": 1.121}, "r2scan_gap_at_one_k_point_ev": 2.386, "largest_force_left_ev_angstrom": 0.064, "structure_from_learned_potential": {"lattice_angstrom": [[9.567, 5.524, 0.0], [-9.567, 5.524, 0.0], [0.0, 0.0, 45.957]], "sites_fractional": [["Ga", 0.9999, 0.4989, 0.6094], ["Ga", 0.1629, 0.8294, 0.6113], ["Ga", 0.0027, 0.9986, 0.6125], ["Ga", 0.1639, 0.33, 0.6109], ["Ga", 0.3316, 0.6658, 0.6097], ["Ga", 0.338, 0.1661, 0.611], ["Ga", 0.4949, 0.4931, 0.6092], ["Ga", 0.6676, 0.827, 0.6091], ["Ga", 0.5004, 0.0005, 0.6102], ["Ga", 0.6663, 0.3358, 0.6108], ["Ga", 0.8312, 0.6643, 0.61], ["Ga", 0.8279, 0.1618, 0.6095], ["N", 0.166, 0.666, 0.5962], ["N", 0.3309, 0.9949, 0.5974], ["N", 0.1688, 0.1654, 0.5977], ["N", 0.3288, 0.4978, 0.5969], ["N", 0.5015, 0.8335, 0.597], ["N", 0.4993, 0.3305, 0.5954], ["N", 0.6636, 0.6607, 0.5955], ["N", 0.8346, 0.9965, 0.5975], ["N", 0.6638, 0.1666, 0.5963], ["N", 0.8339, 0.4994, 0.5967], ["N", 0.9988, 0.8318, 0.5968], ["N", 0.9978, 0.33, 0.5964], ["Ga", 0.1665, 0.667, 0.5538], ["Ga", 0.3327, 0.9992, 0.5544], ["Ga", 0.167, 0.1663, 0.5547], ["Ga", 0.3325, 0.4995, 0.5541], ["Ga", 0.5003, 0.8337, 0.554], ["Ga", 0.5, 0.3327, 0.5537], ["Ga", 0.6664, 0.6656, 0.5535], ["Ga", 0.8343, 0.9996, 0.5543], ["Ga", 0.6662, 0.167, 0.5539], ["Ga", 0.8332, 0.4998, 0.554], ["Ga", 1.0, 0.8334, 0.5543], ["Ga", 0.0001, 0.3331, 0.554], ["N", 0.0, 0.5, 0.5401], ["N", 0.1667, 0.8333, 0.5401], ["N", 0.0, 0.0, 0.5401], ["N", 0.1667, 0.3333, 0.5401], ["N", 0.3333, 0.6667, 0.5401], ["N", 0.3333, 0.1667, 0.5401], ["N", 0.5, 0.5, 0.5401], ["N", 0.6667, 0.8333, 0.5401], ["N", 0.5, 0.0, 0.5401], ["N", 0.6667, 0.3333, 0.5401], ["N", 0.8333, 0.6667, 0.5401], ["N", 0.8333, 0.1667, 0.5401], ["Ga", 0.0, 0.5, 0.4975], ["Ga", 0.1667, 0.8333, 0.4975], ["Ga", 0.0, 0.0, 0.4975], ["Ga", 0.1667, 0.3333, 0.4975], ["Ga", 0.3333, 0.6667, 0.4975], ["Ga", 0.3333, 0.1667, 0.4975], ["Ga", 0.5, 0.5, 0.4975], ["Ga", 0.6667, 0.8333, 0.4975], ["Ga", 0.5, 0.0, 0.4975], ["Ga", 0.6667, 0.3333, 0.4975], ["Ga", 0.8333, 0.6667, 0.4975], ["Ga", 0.8333, 0.1667, 0.4975], ["N", 0.1667, 0.6667, 0.4836], ["N", 0.3333, 1.0, 0.4836], ["N", 0.1667, 0.1667, 0.4836], ["N", 0.3333, 0.5, 0.4836], ["N", 0.5, 0.8333, 0.4836], ["N", 0.5, 0.3333, 0.4836], ["N", 0.6667, 0.6667, 0.4836], ["N", 0.8333, 1.0, 0.4836], ["N", 0.6667, 0.1667, 0.4836], ["N", 0.8333, 0.5, 0.4836], ["N", 0.0, 0.8333, 0.4836], ["N", 1.0, 0.3333, 0.4836], ["Ga", 0.1667, 0.6667, 0.441], ["Ga", 0.3333, 1.0, 0.441], ["Ga", 0.1667, 0.1667, 0.441], ["Ga", 0.3333, 0.5, 0.441], ["Ga", 0.5, 0.8333, 0.441], ["Ga", 0.5, 0.3333, 0.441], ["Ga", 0.6667, 0.6667, 0.441], ["Ga", 0.8333, 1.0, 0.441], ["Ga", 0.6667, 0.1667, 0.441], ["Ga", 0.8333, 0.5, 0.441], ["Ga", 0.0, 0.8333, 0.441], ["Ga", 1.0, 0.3333, 0.441], ["N", 0.0, 0.5, 0.427], ["N", 0.1667, 0.8333, 0.427], ["N", 0.0, 0.0, 0.427], ["N", 0.1667, 0.3333, 0.427], ["N", 0.3333, 0.6667, 0.427], ["N", 0.3333, 0.1667, 0.427], ["N", 0.5, 0.5, 0.427], ["N", 0.6667, 0.8333, 0.427], ["N", 0.5, 0.0, 0.427], ["N", 0.6667, 0.3333, 0.427], ["N", 0.8333, 0.6667, 0.427], ["N", 0.8333, 0.1667, 0.427], ["Ga", 0.0, 0.5, 0.3845], ["Ga", 0.1667, 0.8333, 0.3845], ["Ga", 0.0, 0.0, 0.3845], ["Ga", 0.1667, 0.3333, 0.3845], ["Ga", 0.3333, 0.6667, 0.3845], ["Ga", 0.3333, 0.1667, 0.3845], ["Ga", 0.5, 0.5, 0.3845], ["Ga", 0.6667, 0.8333, 0.3845], ["Ga", 0.5, 0.0, 0.3845], ["Ga", 0.6667, 0.3333, 0.3845], ["Ga", 0.8333, 0.6667, 0.3845], ["Ga", 0.8333, 0.1667, 0.3845], ["N", 0.1667, 0.6667, 0.3705], ["N", 0.3333, 1.0, 0.3705], ["N", 0.1667, 0.1667, 0.3705], ["N", 0.3333, 0.5, 0.3705], ["N", 0.5, 0.8333, 0.3705], ["N", 0.5, 0.3333, 0.3705], ["N", 0.6667, 0.6667, 0.3705], ["N", 0.8333, 1.0, 0.3705], ["N", 0.6667, 0.1667, 0.3705], ["N", 0.8333, 0.5, 0.3705], ["N", 0.0, 0.8333, 0.3705], ["N", 1.0, 0.3333, 0.3705], ["H", 0.3333, 1.0, 0.3483], ["H", 0.1667, 0.1667, 0.3483], ["H", 0.3333, 0.5, 0.3483], ["H", 0.5, 0.8333, 0.3483], ["H", 0.6667, 0.6667, 0.3483], ["H", 0.6667, 0.1667, 0.3483], ["H", 0.8333, 0.5, 0.3483], ["H", 0.0, 0.8333, 0.3483], ["H", 1.0, 0.3333, 0.3483], ["Ga", 0.0032, 0.5018, 0.0003], ["Ga", 0.1658, 0.8339, 0.9992], ["Ga", 0.9993, 0.9999, 0.0002], ["Ga", 0.1732, 0.3389, 0.0013], ["Ga", 0.3339, 0.6688, 0.0001], ["Ga", 0.3348, 0.1692, 0.0018], ["Ga", 0.5046, 0.5069, 0.9999], ["Ga", 0.6695, 0.8366, 0.0003], ["Ga", 0.5011, 0.0019, 0.0005], ["Ga", 0.6672, 0.3339, 0.0002], ["Ga", 0.8366, 0.6679, 0.0], ["Ga", 0.8352, 0.1695, 0.0014], ["N", 0.1665, 0.6693, 0.014], ["N", 0.3337, 0.0015, 0.0136], ["N", 0.1675, 0.1681, 0.0139], ["N", 0.3382, 0.5053, 0.0145], ["N", 0.502, 0.836, 0.0139], ["N", 0.5017, 0.3367, 0.0137], ["N", 0.6708, 0.6704, 0.0137], ["N", 0.8356, 0.0028, 0.0144], ["N", 0.6668, 0.1683, 0.0142], ["N", 0.8338, 0.4994, 0.0139], ["N", 0.0014, 0.8342, 0.0141], ["N", 0.0042, 0.3355, 0.014], ["Ga", 0.1666, 0.6672, 0.0564], ["Ga", 0.3331, 0.9996, 0.0565], ["Ga", 0.1664, 0.1666, 0.0567], ["Ga", 0.3343, 0.5012, 0.0567], ["Ga", 0.5004, 0.8335, 0.0564], ["Ga", 0.5007, 0.3342, 0.0565], ["Ga", 0.6674, 0.6673, 0.0563], ["Ga", 0.8337, 0.0001, 0.0567], ["Ga", 0.6666, 0.1669, 0.0567], ["Ga", 0.8336, 0.5, 0.0564], ["Ga", 0.0004, 0.8332, 0.0564], ["Ga", 0.0006, 0.3339, 0.0566], ["N", 0.0, 0.5, 0.0704], ["N", 0.1667, 0.8333, 0.0704], ["N", 0.0, 0.0, 0.0704], ["N", 0.1667, 0.3333, 0.0704], ["N", 0.3333, 0.6667, 0.0704], ["N", 0.3333, 0.1667, 0.0704], ["N", 0.5, 0.5, 0.0704], ["N", 0.6667, 0.8333, 0.0704], ["N", 0.5, 0.0, 0.0704], ["N", 0.6667, 0.3333, 0.0704], ["N", 0.8333, 0.6667, 0.0704], ["N", 0.8333, 0.1667, 0.0704], ["Ga", 0.0, 0.5, 0.113], ["Ga", 0.1667, 0.8333, 0.113], ["Ga", 0.0, 0.0, 0.113], ["Ga", 0.1667, 0.3333, 0.113], ["Ga", 0.3333, 0.6667, 0.113], ["Ga", 0.3333, 0.1667, 0.113], ["Ga", 0.5, 0.5, 0.113], ["Ga", 0.6667, 0.8333, 0.113], ["Ga", 0.5, 0.0, 0.113], ["Ga", 0.6667, 0.3333, 0.113], ["Ga", 0.8333, 0.6667, 0.113], ["Ga", 0.8333, 0.1667, 0.113], ["N", 0.1667, 0.6667, 0.127], ["N", 0.3333, 1.0, 0.127], ["N", 0.1667, 0.1667, 0.127], ["N", 0.3333, 0.5, 0.127], ["N", 0.5, 0.8333, 0.127], ["N", 0.5, 0.3333, 0.127], ["N", 0.6667, 0.6667, 0.127], ["N", 0.8333, 1.0, 0.127], ["N", 0.6667, 0.1667, 0.127], ["N", 0.8333, 0.5, 0.127], ["N", 0.0, 0.8333, 0.127], ["N", 1.0, 0.3333, 0.127], ["Ga", 0.1667, 0.6667, 0.1695], ["Ga", 0.3333, 1.0, 0.1695], ["Ga", 0.1667, 0.1667, 0.1695], ["Ga", 0.3333, 0.5, 0.1695], ["Ga", 0.5, 0.8333, 0.1695], ["Ga", 0.5, 0.3333, 0.1695], ["Ga", 0.6667, 0.6667, 0.1695], ["Ga", 0.8333, 1.0, 0.1695], ["Ga", 0.6667, 0.1667, 0.1695], ["Ga", 0.8333, 0.5, 0.1695], ["Ga", 0.0, 0.8333, 0.1695], ["Ga", 1.0, 0.3333, 0.1695], ["N", 0.0, 0.5, 0.1835], ["N", 0.1667, 0.8333, 0.1835], ["N", 0.0, 0.0, 0.1835], ["N", 0.1667, 0.3333, 0.1835], ["N", 0.3333, 0.6667, 0.1835], ["N", 0.3333, 0.1667, 0.1835], ["N", 0.5, 0.5, 0.1835], ["N", 0.6667, 0.8333, 0.1835], ["N", 0.5, 0.0, 0.1835], ["N", 0.6667, 0.3333, 0.1835], ["N", 0.8333, 0.6667, 0.1835], ["N", 0.8333, 0.1667, 0.1835], ["Ga", 0.0, 0.5, 0.2261], ["Ga", 0.1667, 0.8333, 0.2261], ["Ga", 0.0, 0.0, 0.2261], ["Ga", 0.1667, 0.3333, 0.2261], ["Ga", 0.3333, 0.6667, 0.2261], ["Ga", 0.3333, 0.1667, 0.2261], ["Ga", 0.5, 0.5, 0.2261], ["Ga", 0.6667, 0.8333, 0.2261], ["Ga", 0.5, 0.0, 0.2261], ["Ga", 0.6667, 0.3333, 0.2261], ["Ga", 0.8333, 0.6667, 0.2261], ["Ga", 0.8333, 0.1667, 0.2261], ["N", 0.1667, 0.6667, 0.24], ["N", 0.3333, 1.0, 0.24], ["N", 0.1667, 0.1667, 0.24], ["N", 0.3333, 0.5, 0.24], ["N", 0.5, 0.8333, 0.24], ["N", 0.5, 0.3333, 0.24], ["N", 0.6667, 0.6667, 0.24], ["N", 0.8333, 1.0, 0.24], ["N", 0.6667, 0.1667, 0.24], ["N", 0.8333, 0.5, 0.24], ["N", 0.0, 0.8333, 0.24], ["N", 1.0, 0.3333, 0.24], ["H", 0.3333, 1.0, 0.2622], ["H", 0.1667, 0.1667, 0.2622], ["H", 0.3333, 0.5, 0.2622], ["H", 0.5, 0.8333, 0.2622], ["H", 0.6667, 0.6667, 0.2622], ["H", 0.6667, 0.1667, 0.2622], ["H", 0.8333, 0.5, 0.2622], ["H", 0.0, 0.8333, 0.2622], ["H", 1.0, 0.3333, 0.2622], ["O", 0.7941, 0.6422, 0.8298], ["Zr", 0.9838, 0.8213, 0.6782], ["La", 0.5856, 0.9935, 0.7976], ["Zr", 0.9755, 0.3102, 0.6703], ["O", 0.2531, 0.3286, 0.7248], ["La", 0.7858, 0.1945, 0.8658], ["O", 0.9924, 0.4877, 0.9601], ["O", 0.0958, 0.3612, 0.7839], ["O", 0.8257, 0.0494, 0.7619], ["O", 0.1435, 0.9235, 0.7864], ["O", 0.8292, 0.3974, 0.8421], ["O", 0.9651, 0.2052, 0.709], ["O", 0.5102, 0.8577, 0.9139], ["O", 0.5135, 0.0053, 0.6525], ["Zr", 0.5217, 0.3186, 0.7921], ["O", 0.4223, 0.1146, 0.7862], ["O", 0.3638, 0.1616, 0.6506], ["O", 0.6582, 0.3418, 0.6506], ["Zr", 0.1632, 0.6607, 0.6777], ["Zr", 0.0276, 0.0895, 0.8783], ["O", 0.7145, 0.2507, 0.7027], ["O", 0.576, 0.7082, 0.7539], ["O", 0.5629, 0.7753, 0.8195], ["O", 0.1392, 0.1111, 0.8424], ["La", 0.2863, 0.973, 0.7434], ["O", 0.4419, 0.4309, 0.7747], ["La", 0.7876, 0.7749, 0.9235], ["La", 0.3203, 0.5847, 0.7972], ["O", 0.8362, 0.0359, 0.9086], ["O", 0.0068, 0.9881, 0.9605], ["O", 0.6634, 0.3315, 0.9588], ["O", 0.1796, 0.8555, 0.9585], ["La", 0.8233, 0.502, 0.7256], ["O", 0.0144, 0.9153, 0.901], ["O", 0.8425, 0.6558, 0.9599], ["O", 0.5873, 0.4743, 0.7101], ["Zr", 0.3585, 0.3504, 0.9379], ["Zr", 0.5147, 0.836, 0.6715], ["O", 0.4906, 0.9824, 0.8427], ["O", 0.8513, 0.9937, 0.8492], ["O", 0.4917, 0.3067, 0.8334], ["Zr", 0.103, 0.379, 0.7379], ["O", 0.0292, 0.58, 0.8026], ["La", 0.8265, 0.8428, 0.7459], ["La", 0.4453, 0.7714, 0.8676], ["O", 0.8176, 0.6715, 0.6502], ["O", 0.8051, 0.7343, 0.7027], ["Zr", 0.6311, 0.6135, 0.6738], ["O", 0.6435, 0.7927, 0.6496], ["La", 0.6614, 0.4728, 0.8655], ["Zr", 0.9794, 0.7419, 0.8011], ["Zr", 0.5086, 0.1723, 0.93], ["O", 0.3443, 0.8052, 0.7036], ["Zr", 0.3216, 0.8142, 0.9334], ["Zr", 0.4454, 0.501, 0.7332], ["La", 0.2117, 0.1735, 0.6838], ["O", 0.5036, 0.5059, 0.9596], ["Zr", 0.8361, 0.4881, 0.9377], ["O", 0.8847, 0.6716, 0.7609], ["La", 0.0135, 0.3075, 0.9299], ["O", 0.7162, 0.3776, 0.7806], ["O", 0.0162, 0.2649, 0.8759], ["O", 0.2962, 0.568, 0.7444], ["O", 0.0191, 0.4978, 0.6499], ["O", 0.1343, 0.7992, 0.6517], ["O", 0.1368, 0.3088, 0.6516], ["O", 0.0239, 0.9906, 0.6526], ["O", 0.2568, 0.601, 0.8426], ["O", 0.0828, 0.479, 0.7028], ["O", 0.027, 0.6864, 0.7024], ["La", 0.9929, 0.1169, 0.8034], ["O", 0.644, 0.6951, 0.8734], ["O", 0.3407, 0.1813, 0.9593], ["O", 0.2001, 0.3526, 0.961], ["O", 0.8961, 0.3414, 0.75], ["O", 0.6487, 0.9324, 0.7067], ["O", 0.3771, 0.8021, 0.7755], ["O", 0.4932, 0.3295, 0.9094], ["O", 0.559, 0.0178, 0.7474], ["O", 0.8081, 0.5904, 0.9037], ["O", 0.8191, 0.1656, 0.6492], ["O", 0.4916, 0.658, 0.6986], ["O", 0.321, 0.6829, 0.9611], ["Zr", 0.7571, 0.126, 0.7283], ["Zr", 0.8902, 0.3796, 0.796], ["O", 0.8277, 0.1701, 0.9612], ["O", 0.3325, 0.6924, 0.6502], ["O", 0.6507, 0.1531, 0.9087], ["O", 0.6838, 0.8546, 0.9602], ["Zr", 0.4677, 0.7955, 0.7368], ["La", 0.2849, 0.0154, 0.8326], ["La", 0.0551, 0.5899, 0.8619], ["O", 0.4851, 0.4796, 0.6488], ["O", 0.0876, 0.9637, 0.712], ["O", 0.0982, 0.7986, 0.8403], ["O", 0.3316, 0.0092, 0.9139], ["Zr", 0.6821, 0.0074, 0.936], ["O", 0.9049, 0.4112, 0.9046], ["O", 0.8756, 0.8698, 0.7987], ["O", 0.8234, 0.1838, 0.8132], ["Zr", 0.5366, 0.1823, 0.6747], ["Zr", 0.7394, 0.7919, 0.8351], ["Zr", 0.1523, 0.0023, 0.9335], ["O", 0.1767, 0.1924, 0.9129], ["O", 0.5044, 0.0133, 0.9593], ["O", 0.2331, 0.7066, 0.8975], ["O", 0.3986, 0.142, 0.7084]]}, "structure_after_r2scan": {"lattice_angstrom": [[9.567, 5.524, 0.0], [-9.567, 5.524, 0.0], [0.0, 0.0, 45.957]], "sites_fractional": [["Ga", 0.9992, 0.4989, 0.6093], ["Ga", 0.1616, 0.8292, 0.6113], ["Ga", 0.0018, 0.9985, 0.6125], ["Ga", 0.1629, 0.3297, 0.611], ["Ga", 0.3306, 0.666, 0.6099], ["Ga", 0.3366, 0.166, 0.6109], ["Ga", 0.4941, 0.4931, 0.6094], ["Ga", 0.6661, 0.8269, 0.6093], ["Ga", 0.4992, 0.0006, 0.6102], ["Ga", 0.6649, 0.3353, 0.6108], ["Ga", 0.8297, 0.6641, 0.6102], ["Ga", 0.8269, 0.1621, 0.6095], ["N", 0.1652, 0.6662, 0.5961], ["N", 0.3298, 0.9947, 0.5973], ["N", 0.1677, 0.1653, 0.5975], ["N", 0.3279, 0.498, 0.5969], ["N", 0.5005, 0.8336, 0.5969], ["N", 0.4984, 0.3306, 0.5953], ["N", 0.6625, 0.6609, 0.5955], ["N", 0.8336, 0.9964, 0.5975], ["N", 0.6628, 0.1665, 0.5962], ["N", 0.833, 0.4995, 0.5967], ["N", 0.9975, 0.8315, 0.5967], ["N", 0.997, 0.3299, 0.5962], ["Ga", 0.1665, 0.6671, 0.5539], ["Ga", 0.3326, 0.9992, 0.5545], ["Ga", 0.1669, 0.1664, 0.5547], ["Ga", 0.3323, 0.4995, 0.5542], ["Ga", 0.5002, 0.8338, 0.5541], ["Ga", 0.4999, 0.3328, 0.5537], ["Ga", 0.6663, 0.6657, 0.5537], ["Ga", 0.8342, 0.9996, 0.5545], ["Ga", 0.666, 0.167, 0.554], ["Ga", 0.833, 0.4999, 0.5542], ["Ga", 0.9998, 0.8334, 0.5544], ["Ga", 0.0, 0.3331, 0.554], ["N", 0.0, 0.5, 0.5401], ["N", 0.1667, 0.8333, 0.5401], ["N", 0.0, 0.0, 0.5401], ["N", 0.1667, 0.3333, 0.5401], ["N", 0.3333, 0.6667, 0.5401], ["N", 0.3333, 0.1667, 0.5401], ["N", 0.5, 0.5, 0.5401], ["N", 0.6667, 0.8333, 0.5401], ["N", 0.5, 0.0, 0.5401], ["N", 0.6667, 0.3333, 0.5401], ["N", 0.8333, 0.6667, 0.5401], ["N", 0.8333, 0.1667, 0.5401], ["Ga", 0.0, 0.5, 0.4975], ["Ga", 0.1667, 0.8333, 0.4975], ["Ga", 0.0, 0.0, 0.4975], ["Ga", 0.1667, 0.3333, 0.4975], ["Ga", 0.3333, 0.6667, 0.4975], ["Ga", 0.3333, 0.1667, 0.4975], ["Ga", 0.5, 0.5, 0.4975], ["Ga", 0.6667, 0.8333, 0.4975], ["Ga", 0.5, 0.0, 0.4975], ["Ga", 0.6667, 0.3333, 0.4975], ["Ga", 0.8333, 0.6667, 0.4975], ["Ga", 0.8333, 0.1667, 0.4975], ["N", 0.1667, 0.6667, 0.4836], ["N", 0.3333, 1.0, 0.4836], ["N", 0.1667, 0.1667, 0.4836], ["N", 0.3333, 0.5, 0.4836], ["N", 0.5, 0.8333, 0.4836], ["N", 0.5, 0.3333, 0.4836], ["N", 0.6667, 0.6667, 0.4836], ["N", 0.8333, 1.0, 0.4836], ["N", 0.6667, 0.1667, 0.4836], ["N", 0.8333, 0.5, 0.4836], ["N", 0.0, 0.8333, 0.4836], ["N", 1.0, 0.3333, 0.4836], ["Ga", 0.1667, 0.6667, 0.441], ["Ga", 0.3333, 1.0, 0.441], ["Ga", 0.1667, 0.1667, 0.441], ["Ga", 0.3333, 0.5, 0.441], ["Ga", 0.5, 0.8333, 0.441], ["Ga", 0.5, 0.3333, 0.441], ["Ga", 0.6667, 0.6667, 0.441], ["Ga", 0.8333, 1.0, 0.441], ["Ga", 0.6667, 0.1667, 0.441], ["Ga", 0.8333, 0.5, 0.441], ["Ga", 0.0, 0.8333, 0.441], ["Ga", 1.0, 0.3333, 0.441], ["N", 0.0, 0.5, 0.427], ["N", 0.1667, 0.8333, 0.427], ["N", 0.0, 0.0, 0.427], ["N", 0.1667, 0.3333, 0.427], ["N", 0.3333, 0.6667, 0.427], ["N", 0.3333, 0.1667, 0.427], ["N", 0.5, 0.5, 0.427], ["N", 0.6667, 0.8333, 0.427], ["N", 0.5, 0.0, 0.427], ["N", 0.6667, 0.3333, 0.427], ["N", 0.8333, 0.6667, 0.427], ["N", 0.8333, 0.1667, 0.427], ["Ga", 0.0, 0.5, 0.3845], ["Ga", 0.1667, 0.8333, 0.3845], ["Ga", 0.0, 0.0, 0.3845], ["Ga", 0.1667, 0.3333, 0.3845], ["Ga", 0.3333, 0.6667, 0.3845], ["Ga", 0.3333, 0.1667, 0.3845], ["Ga", 0.5, 0.5, 0.3845], ["Ga", 0.6667, 0.8333, 0.3845], ["Ga", 0.5, 0.0, 0.3845], ["Ga", 0.6667, 0.3333, 0.3845], ["Ga", 0.8333, 0.6667, 0.3845], ["Ga", 0.8333, 0.1667, 0.3845], ["N", 0.1667, 0.6667, 0.3705], ["N", 0.3333, 1.0, 0.3705], ["N", 0.1667, 0.1667, 0.3705], ["N", 0.3333, 0.5, 0.3705], ["N", 0.5, 0.8333, 0.3705], ["N", 0.5, 0.3333, 0.3705], ["N", 0.6667, 0.6667, 0.3705], ["N", 0.8333, 1.0, 0.3705], ["N", 0.6667, 0.1667, 0.3705], ["N", 0.8333, 0.5, 0.3705], ["N", 0.0, 0.8333, 0.3705], ["N", 1.0, 0.3333, 0.3705], ["H", 0.3333, 1.0, 0.3483], ["H", 0.1667, 0.1667, 0.3483], ["H", 0.3333, 0.5, 0.3483], ["H", 0.5, 0.8333, 0.3483], ["H", 0.6667, 0.6667, 0.3483], ["H", 0.6667, 0.1667, 0.3483], ["H", 0.8333, 0.5, 0.3483], ["H", 0.0, 0.8333, 0.3483], ["H", 1.0, 0.3333, 0.3483], ["Ga", 0.003, 0.5024, 1.0], ["Ga", 0.1657, 0.8348, 0.9992], ["Ga", 0.9996, 0.0004, 0.0001], ["Ga", 0.1734, 0.3392, 0.001], ["Ga", 0.3339, 0.6693, 0.0001], ["Ga", 0.3348, 0.1699, 0.0014], ["Ga", 0.5041, 0.5071, 0.9997], ["Ga", 0.6696, 0.8367, 0.9998], ["Ga", 0.5013, 0.0027, 0.0004], ["Ga", 0.6673, 0.3345, 1.0], ["Ga", 0.836, 0.6683, 0.9995], ["Ga", 0.835, 0.1697, 0.0012], ["N", 0.1665, 0.6699, 0.014], ["N", 0.334, 0.0024, 0.0136], ["N", 0.1679, 0.1687, 0.014], ["N", 0.338, 0.5057, 0.0145], ["N", 0.5027, 0.8368, 0.0138], ["N", 0.5019, 0.3372, 0.0136], ["N", 0.6706, 0.6708, 0.0136], ["N", 0.8355, 0.0029, 0.0144], ["N", 0.6671, 0.1692, 0.0143], ["N", 0.8339, 0.5001, 0.0138], ["N", 0.0009, 0.8341, 0.014], ["N", 0.0043, 0.3362, 0.0139], ["Ga", 0.1665, 0.6672, 0.0563], ["Ga", 0.3332, 0.9998, 0.0564], ["Ga", 0.1664, 0.1667, 0.0565], ["Ga", 0.3343, 0.5011, 0.0566], ["Ga", 0.5005, 0.8337, 0.0562], ["Ga", 0.5006, 0.3343, 0.0564], ["Ga", 0.6675, 0.6674, 0.0562], ["Ga", 0.8336, 0.0001, 0.0565], ["Ga", 0.6665, 0.167, 0.0566], ["Ga", 0.8335, 0.5002, 0.0562], ["Ga", 0.0001, 0.8331, 0.0563], ["Ga", 0.0008, 0.334, 0.0564], ["N", 0.0, 0.5, 0.0704], ["N", 0.1667, 0.8333, 0.0704], ["N", 0.0, 0.0, 0.0704], ["N", 0.1667, 0.3333, 0.0704], ["N", 0.3333, 0.6667, 0.0704], ["N", 0.3333, 0.1667, 0.0704], ["N", 0.5, 0.5, 0.0704], ["N", 0.6667, 0.8333, 0.0704], ["N", 0.5, 0.0, 0.0704], ["N", 0.6667, 0.3333, 0.0704], ["N", 0.8333, 0.6667, 0.0704], ["N", 0.8333, 0.1667, 0.0704], ["Ga", 0.0, 0.5, 0.113], ["Ga", 0.1667, 0.8333, 0.113], ["Ga", 0.0, 0.0, 0.113], ["Ga", 0.1667, 0.3333, 0.113], ["Ga", 0.3333, 0.6667, 0.113], ["Ga", 0.3333, 0.1667, 0.113], ["Ga", 0.5, 0.5, 0.113], ["Ga", 0.6667, 0.8333, 0.113], ["Ga", 0.5, 0.0, 0.113], ["Ga", 0.6667, 0.3333, 0.113], ["Ga", 0.8333, 0.6667, 0.113], ["Ga", 0.8333, 0.1667, 0.113], ["N", 0.1667, 0.6667, 0.127], ["N", 0.3333, 1.0, 0.127], ["N", 0.1667, 0.1667, 0.127], ["N", 0.3333, 0.5, 0.127], ["N", 0.5, 0.8333, 0.127], ["N", 0.5, 0.3333, 0.127], ["N", 0.6667, 0.6667, 0.127], ["N", 0.8333, 1.0, 0.127], ["N", 0.6667, 0.1667, 0.127], ["N", 0.8333, 0.5, 0.127], ["N", 0.0, 0.8333, 0.127], ["N", 1.0, 0.3333, 0.127], ["Ga", 0.1667, 0.6667, 0.1695], ["Ga", 0.3333, 1.0, 0.1695], ["Ga", 0.1667, 0.1667, 0.1695], ["Ga", 0.3333, 0.5, 0.1695], ["Ga", 0.5, 0.8333, 0.1695], ["Ga", 0.5, 0.3333, 0.1695], ["Ga", 0.6667, 0.6667, 0.1695], ["Ga", 0.8333, 1.0, 0.1695], ["Ga", 0.6667, 0.1667, 0.1695], ["Ga", 0.8333, 0.5, 0.1695], ["Ga", 0.0, 0.8333, 0.1695], ["Ga", 1.0, 0.3333, 0.1695], ["N", 0.0, 0.5, 0.1835], ["N", 0.1667, 0.8333, 0.1835], ["N", 0.0, 0.0, 0.1835], ["N", 0.1667, 0.3333, 0.1835], ["N", 0.3333, 0.6667, 0.1835], ["N", 0.3333, 0.1667, 0.1835], ["N", 0.5, 0.5, 0.1835], ["N", 0.6667, 0.8333, 0.1835], ["N", 0.5, 0.0, 0.1835], ["N", 0.6667, 0.3333, 0.1835], ["N", 0.8333, 0.6667, 0.1835], ["N", 0.8333, 0.1667, 0.1835], ["Ga", 0.0, 0.5, 0.2261], ["Ga", 0.1667, 0.8333, 0.2261], ["Ga", 0.0, 0.0, 0.2261], ["Ga", 0.1667, 0.3333, 0.2261], ["Ga", 0.3333, 0.6667, 0.2261], ["Ga", 0.3333, 0.1667, 0.2261], ["Ga", 0.5, 0.5, 0.2261], ["Ga", 0.6667, 0.8333, 0.2261], ["Ga", 0.5, 0.0, 0.2261], ["Ga", 0.6667, 0.3333, 0.2261], ["Ga", 0.8333, 0.6667, 0.2261], ["Ga", 0.8333, 0.1667, 0.2261], ["N", 0.1667, 0.6667, 0.24], ["N", 0.3333, 1.0, 0.24], ["N", 0.1667, 0.1667, 0.24], ["N", 0.3333, 0.5, 0.24], ["N", 0.5, 0.8333, 0.24], ["N", 0.5, 0.3333, 0.24], ["N", 0.6667, 0.6667, 0.24], ["N", 0.8333, 1.0, 0.24], ["N", 0.6667, 0.1667, 0.24], ["N", 0.8333, 0.5, 0.24], ["N", 0.0, 0.8333, 0.24], ["N", 1.0, 0.3333, 0.24], ["H", 0.3333, 1.0, 0.2622], ["H", 0.1667, 0.1667, 0.2622], ["H", 0.3333, 0.5, 0.2622], ["H", 0.5, 0.8333, 0.2622], ["H", 0.6667, 0.6667, 0.2622], ["H", 0.6667, 0.1667, 0.2622], ["H", 0.8333, 0.5, 0.2622], ["H", 0.0, 0.8333, 0.2622], ["H", 1.0, 0.3333, 0.2622], ["O", 0.7819, 0.6401, 0.8283], ["Zr", 0.9798, 0.8213, 0.678], ["La", 0.5789, 0.997, 0.7979], ["Zr", 0.974, 0.3115, 0.6701], ["O", 0.2499, 0.3321, 0.7247], ["La", 0.7879, 0.2002, 0.8663], ["O", 0.9904, 0.4881, 0.9599], ["O", 0.0877, 0.3634, 0.784], ["O", 0.8258, 0.0548, 0.7615], ["O", 0.1335, 0.9234, 0.7851], ["O", 0.8288, 0.4034, 0.8423], ["O", 0.962, 0.2079, 0.7088], ["O", 0.5079, 0.8555, 0.9141], ["O", 0.5109, 0.0054, 0.6521], ["Zr", 0.5182, 0.324, 0.7918], ["O", 0.415, 0.1201, 0.7851], ["O", 0.3607, 0.1622, 0.6504], ["O", 0.6562, 0.3405, 0.6503], ["Zr", 0.1611, 0.6617, 0.6776], ["Zr", 0.0266, 0.0908, 0.8781], ["O", 0.7079, 0.2523, 0.703], ["O", 0.5736, 0.7142, 0.7534], ["O", 0.5571, 0.7805, 0.8199], ["O", 0.136, 0.116, 0.8421], ["La", 0.2793, 0.9718, 0.7432], ["O", 0.4372, 0.4362, 0.7751], ["La", 0.7856, 0.7738, 0.9224], ["La", 0.3036, 0.5887, 0.7973], ["O", 0.8362, 0.0388, 0.9088], ["O", 0.0088, 0.9908, 0.9606], ["O", 0.6641, 0.3311, 0.9588], ["O", 0.1792, 0.8565, 0.9588], ["La", 0.8185, 0.5028, 0.7256], ["O", 0.0131, 0.9175, 0.9011], ["O", 0.8383, 0.6546, 0.9595], ["O", 0.5823, 0.4759, 0.7105], ["Zr", 0.3584, 0.352, 0.9374], ["Zr", 0.5126, 0.8367, 0.6717], ["O", 0.4747, 0.9801, 0.8421], ["O", 0.847, 0.9946, 0.8496], ["O", 0.4877, 0.3065, 0.8331], ["Zr", 0.0996, 0.3814, 0.7376], ["O", 0.0268, 0.5838, 0.8017], ["La", 0.8271, 0.8481, 0.7456], ["La", 0.4394, 0.7761, 0.8673], ["O", 0.8138, 0.6713, 0.6501], ["O", 0.8011, 0.7352, 0.7024], ["Zr", 0.6275, 0.6139, 0.6742], ["O", 0.6404, 0.7934, 0.6495], ["La", 0.6564, 0.4745, 0.8649], ["Zr", 0.9713, 0.7423, 0.8009], ["Zr", 0.5075, 0.1728, 0.93], ["O", 0.3413, 0.8065, 0.7033], ["Zr", 0.321, 0.8149, 0.9339], ["Zr", 0.442, 0.5053, 0.7336], ["La", 0.2081, 0.1742, 0.6842], ["O", 0.5022, 0.5051, 0.9596], ["Zr", 0.835, 0.4881, 0.9372], ["O", 0.8777, 0.6727, 0.7607], ["La", 0.0123, 0.3055, 0.9299], ["O", 0.7118, 0.3784, 0.7804], ["O", 0.0169, 0.2667, 0.8762], ["O", 0.2908, 0.5711, 0.7441], ["O", 0.0179, 0.4981, 0.6495], ["O", 0.1315, 0.7994, 0.6515], ["O", 0.1343, 0.3085, 0.6514], ["O", 0.0223, 0.991, 0.6523], ["O", 0.2487, 0.6039, 0.8434], ["O", 0.08, 0.4805, 0.7024], ["O", 0.0234, 0.6869, 0.702], ["La", 0.9847, 0.119, 0.804], ["O", 0.6413, 0.6947, 0.8735], ["O", 0.3411, 0.1829, 0.9592], ["O", 0.1997, 0.351, 0.9609], ["O", 0.8918, 0.3453, 0.7495], ["O", 0.6456, 0.9363, 0.7065], ["O", 0.3676, 0.8065, 0.7744], ["O", 0.4962, 0.3317, 0.9094], ["O", 0.5576, 0.0207, 0.7477], ["O", 0.8143, 0.5926, 0.9025], ["O", 0.8181, 0.1669, 0.649], ["O", 0.4877, 0.6594, 0.6983], ["O", 0.3215, 0.6828, 0.9613], ["Zr", 0.7537, 0.1292, 0.7282], ["Zr", 0.8865, 0.3831, 0.7959], ["O", 0.8259, 0.1686, 0.9613], ["O", 0.3302, 0.6934, 0.65], ["O", 0.6459, 0.149, 0.9085], ["O", 0.6836, 0.8536, 0.9598], ["Zr", 0.4644, 0.799, 0.7369], ["La", 0.2791, 0.0188, 0.8306], ["La", 0.0488, 0.5967, 0.8631], ["O", 0.4834, 0.4807, 0.6487], ["O", 0.0808, 0.9635, 0.7118], ["O", 0.0877, 0.8016, 0.8399], ["O", 0.3308, 0.0096, 0.9142], ["Zr", 0.6805, 0.0067, 0.9358], ["O", 0.9001, 0.406, 0.9047], ["O", 0.8698, 0.8724, 0.799], ["O", 0.8147, 0.1861, 0.8133], ["Zr", 0.5319, 0.1814, 0.6746], ["Zr", 0.7325, 0.7928, 0.8348], ["Zr", 0.1525, 0.0041, 0.9333], ["O", 0.1788, 0.1937, 0.9124], ["O", 0.5043, 0.0136, 0.9595], ["O", 0.2274, 0.7079, 0.8986], ["O", 0.3923, 0.1405, 0.7079]]}, "definitions": "The barrier for holes is the channel's valence edge less the insulator's, and that for electrons is the insulator's conduction edge less the channel's. By our own rule, the glass's valence edge passes over one filled level for every 20 anions, which in oxides usually puts it 0.2 to 0.7 eV under the highest, and with nitrogen can put it further. Its conduction edge passes over up to as many empty levels that are spread over fewer than ten atoms.", "run_times": ["r²SCAN and HSE06 on the channel's crystal (4 atoms): 11 s on 16 vCPUs (Intel Xeon).", "melt, quench and vibrations of the glass with PET-MAD, 6 runs (98 atoms): 708 to 824 s each on 4 vCPUs (Intel Xeon).", "r²SCAN relaxation of the glass in the DFT code, 6 runs (98 atoms): 171 to 575 s each on 16 vCPUs (AMD EPYC, Intel Xeon).", "levels of the glass in the DFT code, once with HSE06 and twice with dielectric-dependent PBE0, 6 runs (98 atoms): 228 to 655 s each on 16 vCPUs (AMD EPYC, Intel Xeon).", "melt and quench of the insulator on the channel with PET-MAD, 10 runs (275 atoms): 872 to 2,039 s each on 16 vCPUs (AMD EPYC, Intel Xeon).", "r²SCAN relaxation of the stack in the DFT code, 10 runs (365 atoms): 329 to 587 s each on 16 vCPUs (AMD EPYC)."]}